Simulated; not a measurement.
{"pair": "Cd–Ir", "atomic_numbers": [48, 77], "series": ["Short-range repulsion between Cd and another atom", "Short-range repulsion between Ir and another atom"], "about": "The energy of two neutral atoms as they're pushed together, over that of the separate atoms in the same method. It sets how an ion scatters and slows in plasma etching, sputtering and implantation. Each value is that of the lowest electronic state found with the nuclei at rest. A real collision can be too fast to stay in that state, and can eject electrons, and in a solid the neighbours change the last few eV.", "method": "All-electron calculations in PySCF, spin-unrestricted, with scalar relativity (spin-free X2C), Gaussian nuclei, density fitting and no spin–orbit coupling. The basis is Dyall's uncontracted all-electron triple-zeta one, to which we added even-tempered diffuse functions, and d and f functions in its gaps. It has no counterpoise correction. Of the functionals, r²SCAN is the main one, and only ωB97M-V has a term for dispersion.", "search": "At each distance r²SCAN searched the spins and the numbers of filled σ, π, δ and φ orbitals, in the like double-zeta basis, with real orbitals and the symmetry C2v. It moved one electron at a time, tried the neighbouring distances' configurations and orbitals, and tried opposite spins on the two atoms. The other methods ranked up to twelve of its configurations within 2 eV of its lowest, in that basis. Its own lowest few and each of theirs were then run in the triple-zeta basis, where each method gives its lowest. They all start from r²SCAN's orbitals, so they can miss a state that it puts higher or lacks, as where Hartree–Fock would part the two spins further, or slide into another of the same symmetry. No solution's stability was tested, so one may be a saddle point, and too high. For each free atom, up to eight within 2 eV were run in every method. A d-block atom was also run from every high-spin filling of its s and d orbitals, and of their hybrids. Under about 100 eV, Hartree–Fock then made a like search of its own for the pair, and gives the lower of its two results. MP2 and CCSD(T) weren't run on that search's states.", "correlated_methods": "CCSD(T) is unrestricted MP2 in the triple-zeta basis, plus the difference between CCSD(T) and MP2 in the double-zeta one, without its highest empty orbitals. For the pair it's the lowest over the configurations that are lowest in r²SCAN, ωB97M-V or MP2. A run with an amplitude over 0.6 has broken down, and isn't counted, for the pair or for an atom. CCSD(T) also needs the same Hartree–Fock determinant in both bases. So under 100 eV it isn't given where a jump in the difference between their MP2 correlation energies suggests otherwise, as at about 0.2% of points. MP2 and CCSD(T) correlate the outer 21 of the 125 electrons, and are given only at distances where a gap still lies between those and the rest. In MP2 tests of four heavy pairs that freeze shallow shells, that raised the repulsion by up to 4% at 20 to 110 eV, and by up to 16% at a few eV.", "formulas": "ZBL, Kr–C and Molière aren't calculations of this pair. They're the general screened Coulomb formulas that simulators of sputtering and implantation use, with the last two on Firsov's screening length, as in SDTrimSP's manual (Mutzke et al., report IPP 2019-02).", "numerical_checks": "A sample of 89 pairs was searched again, about twice as widely. Atoms with open d shells are the hardest to search, and there is one such atom in 39 of those pairs, and two in 14. Of the sample's 1845 distances, the second search was over 0.05 eV lower at 5 (at worst by 0.08 eV, for Mg–La at 2.2 Å, or 4% of its energy of 2.11 eV), and the first at 4 (at worst by 0.12 eV, for Br–Zr at 2 Å, or 7.1% of its energy of -1.67 eV). At 24 test geometries of 12 pairs, a much finer grid, exact integrals on the same density, and dropping fewer nearly dependent functions each moved r²SCAN's repulsion by at most 0.004 eV, and at most 0.7%.", "lab_check": "This sort of pair hasn't been checked against measurements, which we have only for pairs of noble gases. Pairs of noble gases missed our check against 26 curves of 14 pairs, which were fitted to the scattering of fast beams between 1954 and 1974, and mostly come from one review (Leonas, Sov. Phys. Usp. 15, 266 (1973)). At the middles of those curves, from 0.4 to 78 eV, r²SCAN's closest approach is off by a mean 5.4% (the mark was 5%, the signed mean is +3.7% and the worst 13%), CCSD(T)'s by 5.4% and the ZBL formula's by 9.7%. In its changes between pairs, of a mean 0.61 Å, r²SCAN is off by 21% (the mark was a third), with the right sign in 219 of the 222 over 0.1 Å.", "doubts": ["All the methods lack spin–orbit coupling, which is strong in Ir. In rough tests of six pairs with W, Pt, Pb or Bi (smeared r²SCAN without spin, in the double-zeta basis), it raised the repulsion by 8 to 48% at 2 to 5 eV, and moved it by up to 5% near 35 eV, and by at most 0.6% over 200 eV. So the last few eV are probably too low, and the free atom's spin needn't be the real one's."], "free_atoms_in_r²SCAN": {"Cd": {"spin": 0, "highest_filled_level_eV": -5.84}, "Ir": {"spin": 3, "highest_filled_level_eV": -5.71}}, "energies_eV": [{"distance_Å": 0.4, "r²SCAN": 8181.6, "LDA": 8160.0, "PBE0": 8176.4, "ωB97M-V": 8181.1, "Hartree–Fock": 8190.6, "ZBL": 8956.1, "Kr–C": 7821.0, "Molière": 9462.7}, {"distance_Å": 0.45, "r²SCAN": 5669.1, "LDA": 5652.8, "PBE0": 5665.6, "ωB97M-V": 5669.3, "Hartree–Fock": 5675.8, "ZBL": 6311.3, "Kr–C": 5442.7, "Molière": 6842.2}, {"distance_Å": 0.5, "r²SCAN": 4049.5, "LDA": 4036.2, "PBE0": 4046.9, "ωB97M-V": 4050.0, "Hartree–Fock": 4055.1, "ZBL": 4549.8, "Kr–C": 3873.8, "Molière": 5022.1}, {"distance_Å": 0.6, "r²SCAN": 2218.2, "LDA": 2207.8, "PBE0": 2216.5, "ωB97M-V": 2218.7, "Hartree–Fock": 2224.2, "ZBL": 2492.6, "Kr–C": 2069.4, "Molière": 2793.6}, {"distance_Å": 0.7, "r²SCAN": 1271.6, "LDA": 1263.5, "PBE0": 1270.5, "ωB97M-V": 1272.3, "Hartree–Fock": 1277.5, "ZBL": 1439.7, "Kr–C": 1165.7, "Molière": 1601.3}, {"distance_Å": 0.8, "r²SCAN": 744.1, "LDA": 738.0, "PBE0": 743.4, "ωB97M-V": 744.7, "Hartree–Fock": 748.7, "ZBL": 865.1, "Kr–C": 681.9, "Molière": 937.6}, {"distance_Å": 0.9, "r²SCAN": 449.7, "LDA": 445.0, "PBE0": 449.3, "ωB97M-V": 450.3, "Hartree–Fock": 453.4, "MP2": 452.3, "CCSD(T)": 452.8, "ZBL": 536.5, "Kr–C": 409.7, "Molière": 557.7}, {"distance_Å": 1.0, "r²SCAN": 281.7, "LDA": 277.6, "PBE0": 281.4, "ωB97M-V": 282.0, "Hartree–Fock": 285.2, "MP2": 283.5, "CCSD(T)": 284.0, "ZBL": 341.8, "Kr–C": 251.1, "Molière": 335.9}, {"distance_Å": 1.1, "r²SCAN": 180.8, "LDA": 177.2, "PBE0": 180.8, "ωB97M-V": 181.4, "Hartree–Fock": 184.9, "MP2": 182.3, "CCSD(T)": 182.9, "ZBL": 222.9, "Kr–C": 156.2, "Molière": 204.4}, {"distance_Å": 1.2, "r²SCAN": 117.0, "LDA": 113.7, "PBE0": 117.2, "ωB97M-V": 117.8, "Hartree–Fock": 121.3, "MP2": 118.1, "CCSD(T)": 119.0, "ZBL": 148.5, "Kr–C": 98.2, "Molière": 125.4}, {"distance_Å": 1.3, "r²SCAN": 75.9, "LDA": 72.94, "PBE0": 76.17, "ωB97M-V": 76.72, "Hartree–Fock": 80.68, "MP2": 76.88, "CCSD(T)": 77.51, "ZBL": 100.8, "Kr–C": 62.29, "Molière": 77.47}, {"distance_Å": 1.4, "r²SCAN": 49.23, "LDA": 46.62, "PBE0": 49.58, "ωB97M-V": 50.09, "Hartree–Fock": 54.05, "MP2": 49.48, "CCSD(T)": 50.47, "ZBL": 69.63, "Kr–C": 39.8, "Molière": 48.15}, {"distance_Å": 1.5, "r²SCAN": 31.9, "LDA": 29.57, "PBE0": 32.3, "ωB97M-V": 32.76, "Hartree–Fock": 36.54, "MP2": 32.06, "CCSD(T)": 32.96, "ZBL": 48.86, "Kr–C": 25.58, "Molière": 30.08}, {"distance_Å": 1.6, "r²SCAN": 20.57, "LDA": 18.46, "PBE0": 20.95, "ωB97M-V": 21.35, "Hartree–Fock": 25.04, "MP2": 20.53, "CCSD(T)": 21.69, "ZBL": 34.77, "Kr–C": 16.52, "Molière": 18.87}, {"distance_Å": 1.8, "r²SCAN": 7.996, "LDA": 6.42, "PBE0": 8.373, "ωB97M-V": 8.647, "Hartree–Fock": 11.09, "MP2": 7.601, "CCSD(T)": 8.538, "ZBL": 18.25, "Kr–C": 6.97, "Molière": 7.514}, {"distance_Å": 2.0, "r²SCAN": 2.355, "LDA": 1.015, "PBE0": 2.6, "ωB97M-V": 2.763, "Hartree–Fock": 4.618, "MP2": 1.975, "CCSD(T)": 2.717, "ZBL": 9.952, "Kr–C": 2.98, "Molière": 3.029}, {"distance_Å": 2.2, "r²SCAN": -0.067, "LDA": -0.968, "PBE0": 0.254, "ωB97M-V": 0.462, "Hartree–Fock": 1.71, "MP2": 0.203, "CCSD(T)": 0.538, "ZBL": 5.586, "Kr–C": 1.287, "Molière": 1.234}, {"distance_Å": 2.4, "r²SCAN": -0.983, "LDA": -1.433, "PBE0": -0.72, "ωB97M-V": -0.462, "Hartree–Fock": 0.48, "MP2": -0.689, "CCSD(T)": -0.451, "ZBL": 3.203, "Kr–C": 0.56, "Molière": 0.507}], "closest_approach": {"about": "The turning point of a head-on collision with that energy in the centre-of-mass frame, by interpolating each method's energies.", "values": [{"energy_eV": 1, "distance_Å": {"r²SCAN": 2.089, "LDA": 2.001, "PBE0": 2.116, "ωB97M-V": 2.135, "Hartree–Fock": 2.291, "MP2": 2.089, "CCSD(T)": 2.143, "ZBL": 2.836, "Kr–C": 2.26, "Molière": 2.247}, "formulas'_errors_in_%_of_r²SCAN's_distance": {"ZBL": 35.8, "Kr–C": 8.2, "Molière": 7.6}, "of_the_methods_but_Hartree–Fock": {"spread_in_%_of_r²SCAN's_distance": 6.8, "against_ZBL": "all stop the atoms closer together"}}, {"energy_eV": 3, "distance_Å": {"r²SCAN": 1.966, "LDA": 1.903, "PBE0": 1.979, "ωB97M-V": 1.987, "Hartree–Fock": 2.091, "MP2": 1.942, "CCSD(T)": 1.984, "ZBL": 2.424, "Kr–C": 1.998, "Molière": 2.002}, "formulas'_errors_in_%_of_r²SCAN's_distance": {"ZBL": 23.3, "Kr–C": 1.6, "Molière": 1.8}, "of_the_methods_but_Hartree–Fock": {"spread_in_%_of_r²SCAN's_distance": 4.3, "against_ZBL": "all stop the atoms closer together"}}, {"energy_eV": 10, "distance_Å": {"r²SCAN": 1.755, "LDA": 1.722, "PBE0": 1.764, "ωB97M-V": 1.77, "Hartree–Fock": 1.825, "MP2": 1.748, "CCSD(T)": 1.768, "ZBL": 1.998, "Kr–C": 1.716, "Molière": 1.738}, "formulas'_errors_in_%_of_r²SCAN's_distance": {"ZBL": 13.9, "Kr–C": -2.2, "Molière": -1.0}, "of_the_methods_but_Hartree–Fock": {"spread_in_%_of_r²SCAN's_distance": 2.7, "against_ZBL": "all stop the atoms closer together"}}, {"energy_eV": 30, "distance_Å": {"r²SCAN": 1.514, "LDA": 1.497, "PBE0": 1.517, "ωB97M-V": 1.521, "Hartree–Fock": 1.553, "MP2": 1.515, "CCSD(T)": 1.523, "ZBL": 1.645, "Kr–C": 1.464, "Molière": 1.501}, "formulas'_errors_in_%_of_r²SCAN's_distance": {"ZBL": 8.6, "Kr–C": -3.3, "Molière": -0.9}, "of_the_methods_but_Hartree–Fock": {"spread_in_%_of_r²SCAN's_distance": 1.7, "against_ZBL": "all stop the atoms closer together"}}, {"energy_eV": 100, "distance_Å": {"r²SCAN": 1.236, "LDA": 1.229, "PBE0": 1.237, "ωB97M-V": 1.238, "Hartree–Fock": 1.247, "MP2": 1.239, "CCSD(T)": 1.241, "ZBL": 1.302, "Kr–C": 1.196, "Molière": 1.247}, "formulas'_errors_in_%_of_r²SCAN's_distance": {"ZBL": 5.3, "Kr–C": -3.3, "Molière": 0.9}, "of_the_methods_but_Hartree–Fock": {"spread_in_%_of_r²SCAN's_distance": 0.9, "against_ZBL": "all stop the atoms closer together"}}, {"energy_eV": 300, "distance_Å": {"r²SCAN": 0.986, "LDA": 0.983, "PBE0": 0.986, "ωB97M-V": 0.986, "Hartree–Fock": 0.989, "MP2": 0.988, "CCSD(T)": 0.988, "ZBL": 1.03, "Kr–C": 0.963, "Molière": 1.023}, "formulas'_errors_in_%_of_r²SCAN's_distance": {"ZBL": 4.4, "Kr–C": -2.3, "Molière": 3.7}, "of_the_methods_but_Hartree–Fock": {"spread_in_%_of_r²SCAN's_distance": 0.5, "against_ZBL": "all stop the atoms closer together"}}, {"energy_eV": 1000, "distance_Å": {"r²SCAN": 0.744, "LDA": 0.743, "PBE0": 0.744, "ωB97M-V": 0.744, "Hartree–Fock": 0.745, "ZBL": 0.771, "Kr–C": 0.728, "Molière": 0.788}, "formulas'_errors_in_%_of_r²SCAN's_distance": {"ZBL": 3.6, "Kr–C": -2.2, "Molière": 5.8}, "of_the_methods_but_Hartree–Fock": {"spread_in_%_of_r²SCAN's_distance": 0.2, "against_ZBL": "all stop the atoms closer together"}}, {"energy_eV": 3000, "distance_Å": {"r²SCAN": 0.548, "LDA": 0.548, "PBE0": 0.548, "ωB97M-V": 0.548, "Hartree–Fock": 0.549, "ZBL": 0.568, "Kr–C": 0.54, "Molière": 0.588}, "formulas'_errors_in_%_of_r²SCAN's_distance": {"ZBL": 3.6, "Kr–C": -1.6, "Molière": 7.1}, "of_the_methods_but_Hartree–Fock": {"spread_in_%_of_r²SCAN's_distance": 0.1, "against_ZBL": "all stop the atoms closer together"}}]}, "momentum_transfer_cross_section": {"about": "The classical scattering integral of 1 − cos θ over the impact area, at that energy in the centre-of-mass frame, by our own quadrature. A calculated curve counts only where it's positive, so the pair's attraction is left out. The nuclear stopping is the energy that the moving atom loses to one at rest, integrated over the impact area, and so is that area times half its loss in a head-on collision. It's for the elements' mean masses, and leaves out electronic stopping.", "values": [{"energy_eV": 100, "area_Å²": {"r²SCAN": 5.47, "LDA": 5.4, "PBE0": 5.47, "ωB97M-V": 5.49, "Hartree–Fock": 5.6, "MP2": 5.49, "CCSD(T)": 5.51, "ZBL": 6.11, "Kr–C": 5.07, "Molière": 5.44}, "formulas'_errors_in_%_of_r²SCAN's_area": {"ZBL": 11.7, "Kr–C": -7.3, "Molière": -0.5}, "nuclear_stopping": {"Cd on Ir": {"energy_in_the_laboratory_eV": 158, "eV_Å²": {"r²SCAN": 403.0, "ZBL": 451.0}}, "Ir on Cd": {"energy_in_the_laboratory_eV": 271, "eV_Å²": {"r²SCAN": 690.0, "ZBL": 771.0}}}}, {"energy_eV": 300, "area_Å²": {"r²SCAN": 3.58, "LDA": 3.55, "PBE0": 3.57, "ωB97M-V": 3.58, "Hartree–Fock": 3.6, "MP2": 3.59, "CCSD(T)": 3.59, "ZBL": 3.89, "Kr–C": 3.37, "Molière": 3.74}, "formulas'_errors_in_%_of_r²SCAN's_area": {"ZBL": 8.7, "Kr–C": -5.8, "Molière": 4.7}, "nuclear_stopping": {"Cd on Ir": {"energy_in_the_laboratory_eV": 475, "eV_Å²": {"r²SCAN": 792.0, "ZBL": 861.0}}, "Ir on Cd": {"energy_in_the_laboratory_eV": 813, "eV_Å²": {"r²SCAN": 1350.0, "ZBL": 1470.0}}}}, {"energy_eV": 1000, "area_Å²": {"r²SCAN": 2.08, "LDA": 2.07, "PBE0": 2.08, "ωB97M-V": 2.08, "Hartree–Fock": 2.08, "ZBL": 2.24, "Kr–C": 1.99, "Molière": 2.3}, "formulas'_errors_in_%_of_r²SCAN's_area": {"ZBL": 7.7, "Kr–C": -4.2, "Molière": 10.8}, "nuclear_stopping": {"Cd on Ir": {"energy_in_the_laboratory_eV": 1585, "eV_Å²": {"r²SCAN": 1530.0, "ZBL": 1650.0}}, "Ir on Cd": {"energy_in_the_laboratory_eV": 2710, "eV_Å²": {"r²SCAN": 2620.0, "ZBL": 2820.0}}}}, {"energy_eV": 3000, "area_Å²": {"r²SCAN": 1.18, "LDA": 1.18, "PBE0": 1.18, "ωB97M-V": 1.18, "Hartree–Fock": 1.18, "ZBL": 1.26, "Kr–C": 1.13, "Molière": 1.34}, "formulas'_errors_in_%_of_r²SCAN's_area": {"ZBL": 6.8, "Kr–C": -3.9, "Molière": 13.9}, "nuclear_stopping": {"Cd on Ir": {"energy_in_the_laboratory_eV": 4754, "eV_Å²": {"r²SCAN": 2610.0, "ZBL": 2790.0}}, "Ir on Cd": {"energy_in_the_laboratory_eV": 8130, "eV_Å²": {"r²SCAN": 4460.0, "ZBL": 4770.0}}}}]}, "electronic_states": {"about": "In r²SCAN. The screening is the energy as a share of the bare nuclei's repulsion. The spin is the excess of electrons with one spin over those with the other, or 2S. Where S² is well over S(S + 1), the determinant mixes several spin states, and its spin needn't be the true ground state's. Other methods' spins are given where their lowest configuration's differs. A dipole is positive if the second atom's end is. The next configuration's energy is over the lowest's, and is given only where one that was run lies within 1 eV. It has to differ in its numbers of σ, π, δ or φ electrons, or of doubly filled orbitals.", "values": [{"distance_Å": 0.4, "screening": 0.0615, "electrons": "43 σ, 50 π, 24 δ, 8 φ", "spin": 3, "S²": 3.76, "highest_filled_level_eV": -4.21, "dipole_D": 0.58, "next_configuration_eV": 0.04, "starts_tried": 27}, {"distance_Å": 0.45, "screening": 0.0479, "electrons": "43 σ, 52 π, 24 δ, 6 φ", "spin": 1, "S²": 1.76, "highest_filled_level_eV": -4.94, "dipole_D": 1.1, "spin_in_other_methods": {"LDA": 3, "PBE0": 3, "ωB97M-V": 3, "Hartree–Fock": 3}, "next_configuration_eV": 0.33, "starts_tried": 19}, {"distance_Å": 0.5, "screening": 0.038, "electrons": "44 σ, 52 π, 24 δ, 5 φ", "spin": 3, "S²": 3.76, "highest_filled_level_eV": -4.88, "dipole_D": 1.74, "starts_tried": 17}, {"distance_Å": 0.6, "screening": 0.025, "electrons": "45 σ, 52 π, 24 δ, 4 φ", "spin": 1, "S²": 0.76, "highest_filled_level_eV": -6.23, "dipole_D": 0.61, "starts_tried": 8}, {"distance_Å": 0.7, "screening": 0.0167, "electrons": "45 σ, 52 π, 24 δ, 4 φ", "spin": 1, "S²": 0.75, "highest_filled_level_eV": -6.14, "dipole_D": 1.39, "starts_tried": 6}, {"distance_Å": 0.8, "screening": 0.0112, "electrons": "45 σ, 52 π, 24 δ, 4 φ", "spin": 1, "S²": 0.76, "highest_filled_level_eV": -6.27, "dipole_D": 1.49, "next_configuration_eV": 0.94, "starts_tried": 6}, {"distance_Å": 0.9, "screening": 0.00761, "electrons": "45 σ, 52 π, 24 δ, 4 φ", "spin": 1, "S²": 0.76, "highest_filled_level_eV": -6.02, "dipole_D": 1.95, "next_configuration_eV": 0.33, "starts_tried": 14}, {"distance_Å": 1.0, "screening": 0.00529, "electrons": "46 σ, 51 π, 24 δ, 4 φ", "spin": 1, "S²": 0.76, "highest_filled_level_eV": -5.87, "dipole_D": 1.55, "next_configuration_eV": 0.12, "starts_tried": 16}, {"distance_Å": 1.1, "screening": 0.00374, "electrons": "45 σ, 52 π, 24 δ, 4 φ", "spin": 1, "S²": 1.43, "highest_filled_level_eV": -5.45, "dipole_D": 2.38, "next_configuration_eV": 0.17, "starts_tried": 16}, {"distance_Å": 1.2, "screening": 0.00264, "electrons": "45 σ, 52 π, 24 δ, 4 φ", "spin": 1, "S²": 1.29, "highest_filled_level_eV": -5.18, "dipole_D": 2.11, "next_configuration_eV": 0.45, "starts_tried": 14}, {"distance_Å": 1.3, "screening": 0.00185, "electrons": "45 σ, 52 π, 24 δ, 4 φ", "spin": 1, "S²": 0.83, "highest_filled_level_eV": -4.93, "dipole_D": 1.68, "next_configuration_eV": 0.58, "starts_tried": 14}, {"distance_Å": 1.4, "screening": 0.00129, "electrons": "45 σ, 52 π, 24 δ, 4 φ", "spin": 1, "S²": 0.76, "highest_filled_level_eV": -4.85, "dipole_D": 1.05, "next_configuration_eV": 0.74, "starts_tried": 14}, {"distance_Å": 1.5, "screening": 0.000899, "electrons": "45 σ, 52 π, 24 δ, 4 φ", "spin": 1, "S²": 0.76, "highest_filled_level_eV": -4.81, "dipole_D": 0.54, "next_configuration_eV": 0.79, "starts_tried": 14}, {"distance_Å": 1.6, "screening": 0.000618, "electrons": "45 σ, 52 π, 24 δ, 4 φ", "spin": 1, "S²": 0.75, "highest_filled_level_eV": -4.8, "dipole_D": 0.04, "next_configuration_eV": 0.73, "starts_tried": 14}, {"distance_Å": 1.8, "screening": 0.00027, "electrons": "46 σ, 52 π, 23 δ, 4 φ", "spin": 1, "S²": 0.83, "highest_filled_level_eV": -4.28, "dipole_D": -1.05, "spin_in_other_methods": {"Hartree–Fock": 3}, "next_configuration_eV": 0.18, "starts_tried": 22}, {"distance_Å": 2.0, "screening": 8.85e-05, "electrons": "46 σ, 52 π, 23 δ, 4 φ", "spin": 1, "S²": 0.86, "highest_filled_level_eV": -4.15, "dipole_D": -1.96, "spin_in_other_methods": {"Hartree–Fock": 3}, "next_configuration_eV": 0.1, "starts_tried": 20}, {"distance_Å": 2.2, "screening": -2.76e-06, "electrons": "46 σ, 52 π, 23 δ, 4 φ", "spin": 3, "S²": 3.78, "highest_filled_level_eV": -4.67, "dipole_D": -0.34, "spin_in_other_methods": {"LDA": 1, "ωB97M-V": 1}, "next_configuration_eV": 0.19, "starts_tried": 22}, {"distance_Å": 2.4, "screening": -4.43e-05, "electrons": "46 σ, 52 π, 23 δ, 4 φ", "spin": 3, "S²": 3.78, "highest_filled_level_eV": -4.84, "dipole_D": -0.64, "next_configuration_eV": 0.2, "starts_tried": 26}]}, "convergence_with_the_basis": [{"distance_Å": 0.6, "r²SCAN_eV": {"double_zeta": 2244.4, "triple_zeta": 2218.2, "quadruple_zeta": 2209.9}, "triple_over_quadruple_in_%": 0.4}, {"distance_Å": 1.0, "r²SCAN_eV": {"double_zeta": 287.6, "triple_zeta": 281.7, "quadruple_zeta": 279.5}, "triple_over_quadruple_in_%": 0.8}, {"distance_Å": 1.5, "r²SCAN_eV": {"double_zeta": 32.67, "triple_zeta": 31.9, "quadruple_zeta": 31.74}, "triple_over_quadruple_in_%": 0.5}, {"distance_Å": 2.0, "r²SCAN_eV": {"double_zeta": 2.451, "triple_zeta": 2.355, "quadruple_zeta": 2.343}, "triple_over_quadruple_in_%": 0.5}], "against_VASP": {"about": "How close VASP's PAW files can come. These are other runs than those above: r²SCAN without spin and with Fermi smearing of 0.3 eV, for the pair and its atoms, so that both codes treat spin and occupations alike. The values are free energies. VASP had its PBE-made files, a cubic box of 11 Å and the stated cutoff. Its error is against PySCF with all electrons, and includes those of its frozen cores, its overlapping spheres, its cutoff and its box, and that of PySCF's basis. The box's reached 3.5% in tests with Cs, at 3 eV. VASP's error is given as a percentage only where the all-electron repulsion is over 3 eV. A null is a run that didn't converge or finish, as VASP's may not where its spheres overlap far.", "values": [{"distance_Å": 1.1, "all_electrons_eV": 179.8, "VASP_eV": {"Cd and Ir at 400 eV": 107.6, "Cd_sv_GW and Ir_sv_GW at 900 eV": 209.0}, "error_in_%": {"Cd and Ir at 400 eV": -40.2, "Cd_sv_GW and Ir_sv_GW at 900 eV": 16.2}}, {"distance_Å": 1.2, "all_electrons_eV": 116.1, "VASP_eV": {"Cd and Ir at 400 eV": 72.95, "Cd_sv_GW and Ir_sv_GW at 900 eV": 130.8}, "error_in_%": {"Cd and Ir at 400 eV": -37.2, "Cd_sv_GW and Ir_sv_GW at 900 eV": 12.6}}, {"distance_Å": 1.3, "all_electrons_eV": 74.99, "VASP_eV": {"Cd and Ir at 400 eV": 50.38, "Cd_sv_GW and Ir_sv_GW at 900 eV": 81.67}, "error_in_%": {"Cd and Ir at 400 eV": -32.8, "Cd_sv_GW and Ir_sv_GW at 900 eV": 8.9}}, {"distance_Å": 1.4, "all_electrons_eV": 48.35, "VASP_eV": {"Cd and Ir at 400 eV": 35.32, "Cd_sv_GW and Ir_sv_GW at 900 eV": 51.07}, "error_in_%": {"Cd and Ir at 400 eV": -27.0, "Cd_sv_GW and Ir_sv_GW at 900 eV": 5.6}}, {"distance_Å": 1.5, "all_electrons_eV": 31.04, "VASP_eV": {"Cd and Ir at 400 eV": 24.76, "Cd_sv_GW and Ir_sv_GW at 900 eV": 32.03}, "error_in_%": {"Cd and Ir at 400 eV": -20.2, "Cd_sv_GW and Ir_sv_GW at 900 eV": 3.2}}, {"distance_Å": 1.6, "all_electrons_eV": 19.68, "VASP_eV": {"Cd and Ir at 400 eV": 16.97, "Cd_sv_GW and Ir_sv_GW at 900 eV": 20.02}, "error_in_%": {"Cd and Ir at 400 eV": -13.8, "Cd_sv_GW and Ir_sv_GW at 900 eV": 1.7}}, {"distance_Å": 1.8, "all_electrons_eV": 7.075, "VASP_eV": {"Cd and Ir at 400 eV": 6.856, "Cd_sv_GW and Ir_sv_GW at 900 eV": 7.108}, "error_in_%": {"Cd and Ir at 400 eV": -3.1, "Cd_sv_GW and Ir_sv_GW at 900 eV": 0.5}}, {"distance_Å": 2.0, "all_electrons_eV": 1.531, "VASP_eV": {"Cd and Ir at 400 eV": 1.685, "Cd_sv_GW and Ir_sv_GW at 900 eV": 1.527}}, {"distance_Å": 2.2, "all_electrons_eV": -0.691, "VASP_eV": {"Cd and Ir at 400 eV": -0.58, "Cd_sv_GW and Ir_sv_GW at 900 eV": -0.693}}, {"distance_Å": 2.4, "all_electrons_eV": -1.405, "VASP_eV": {"Cd and Ir at 400 eV": -1.345, "Cd_sv_GW and Ir_sv_GW at 900 eV": -1.401}}]}, "run_times": ["a free atom's levels in PySCF, in r²SCAN and then Hartree–Fock, to choose its frozen core, 2 runs (1 atoms): 3 to 10 s each on 16 vCPUs (AMD EPYC).", "all-electron runs of a free atom in PySCF: a search of its configurations in r²SCAN, and then LDA, PBE0, ωB97M-V, Hartree–Fock, MP2 and CCSD(T), 2 runs (1 atoms): 19 to 340 s each on 16 vCPUs (AMD EPYC, Intel Xeon).", "all-electron runs of the pair at each distance in PySCF: a search of its configurations in r²SCAN, and then LDA, PBE0, ωB97M-V, Hartree–Fock, MP2 and CCSD(T) (2 atoms): 9,715 s on 32 vCPUs (Intel Xeon).", "a search of the pair's configurations, in all-electron Hartree–Fock in PySCF (2 atoms): 6,940 s on 32 vCPUs (AMD EPYC).", "all-electron runs of a free atom in PySCF, from each high-spin filling of its s and d orbitals: r²SCAN, LDA, PBE0, ωB97M-V, Hartree–Fock, MP2 and CCSD(T) (1 atoms): 779 s on 16 vCPUs (AMD EPYC).", "all-electron r²SCAN single points without spin in PySCF, of the pair and its atoms (2 atoms): 362 s on 16 vCPUs (Intel Xeon)."]}